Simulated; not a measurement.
{"formula": "Gd2Si2O7", "space_group": "P-1", "property": "Bader charges", "method": {"name": "r²SCAN, with Bader's analysis of the density", "program": "our DFT code", "known_error": "In our tests on over 100 crystals, our DFT code's and VASP's mean charges of an element differed by 0.01 e in the median, and by about 0.3 e at most, in perchlorates, where our DFT code's match a calculation with all the electrons."}, "notes": ["Sites are numbered by element in the order of the structure's list, and are given only where an element's atoms differ by 0.05 e or more.", "A Bader charge is not an oxidation state: in a salt it's usually smaller, and in an alloy it also counts how the atoms share the space.", "Our own script averages the atoms' charges, and gives any maximum of the density on a bond between two like atoms of a non-metal or metalloid to those atoms.", "The remaining notes are on the crystal's structure and ground state.", "The gap in r²SCAN is typically 20 to 30% too narrow, by our tests.", "r²SCAN can choose the wrong magnetic order, or give one to a crystal that really has none."], "caution": "The crystal's structure or ground state is in some doubt; see the notes after the results.", "structure": {"cell": {"a": 6.679, "b": 6.713, "c": 12.136, "alpha": 94.06, "beta": 90.73, "gamma": 91.53}, "sites": [["Gd", "2i", 0.0516, 0.3267, 0.1166], ["Gd", "2i", 0.1181, 0.0874, 0.3598], ["Gd", "2i", 0.3315, 0.8255, 0.1069], ["Gd", "2i", 0.3659, 0.2312, 0.6313], ["Si", "2i", 0.1476, 0.6245, 0.3839], ["Si", "2i", 0.1529, 0.1509, 0.8835], ["Si", "2i", 0.3755, 0.7307, 0.5955], ["Si", "2i", 0.4884, 0.6699, 0.8248], ["O", "2i", 0.0006, 0.6666, 0.0819], ["O", "2i", 0.0025, 0.9905, 0.8149], ["O", "2i", 0.0328, 0.232, 0.5721], ["O", "2i", 0.0772, 0.4192, 0.3164], ["O", "2i", 0.2276, 0.9098, 0.6216], ["O", "2i", 0.2327, 0.0868, 0.0016], ["O", "2i", 0.2894, 0.776, 0.3157], ["O", "2i", 0.2888, 0.5757, 0.493], ["O", "2i", 0.3028, 0.7101, 0.9058], ["O", "2i", 0.3433, 0.2141, 0.8128], ["O", "2i", 0.3587, 0.4867, 0.1276], ["O", "2i", 0.3783, 0.1377, 0.2094], ["O", "2i", 0.3992, 0.58, 0.6968], ["O", "2i", 0.4168, 0.1731, 0.4454]], "relaxed_in": "r²SCAN", "starting_structure": "a measured one from the Crystallography Open Database"}, "values": {"mean_charges_e": {"Gd": 2.25, "Si": 3.31, "O": -1.59}, "charges_of_unlike_sites_e": {"O1": -1.57, "O2": -1.57, "O3": -1.58, "O4": -1.59, "O5": -1.57, "O6": -1.58, "O7": -1.58, "O8": -1.69, "O9": -1.59, "O10": -1.57, "O11": -1.56, "O12": -1.58, "O13": -1.68, "O14": -1.57}, "mean_basin_volumes_Å3": {"Gd": 14.3, "Si": 2.8, "O": 14.5}}, "ground_state": {"method": "r²SCAN", "program": "our DFT code", "energy_above_hull_meV_per_atom": 0, "magnetic_order": "ferrimagnetic", "kind_of_order_is_decided_in_this_method": false}, "notes_on_the_results": {"notes": ["The remaining notes are on the crystal's structure and ground state.", "The magnetic order is undecided, since the lowest states are too close to rank with confidence. Its opposed Gd moments are equal, as in an antiferromagnet, and it counts as ferrimagnetic only because no symmetry relates their sites."]}, "run_times": {"this_property": ["Our DFT code, r²SCAN single point with Bader charges (44 atoms, 90 k-points, spin-polarised): 6.5 min on 16 vCPUs (AMD EPYC)."]}}